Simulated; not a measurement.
{"formula": "FeWO4", "space_group": "Pbcn", "property": "magnetic ordering temperature, exchange couplings and magnons", "method": {"name": "r²SCAN+U (U = 2.5 eV on Fe and 3 eV on W) fit to collinear orders' energies, with a classical Monte Carlo", "program": "The DFT code and UppASD 6.0.2", "known_error": "On oxides and fluorides with a U it was mostly too low, and came within a quarter of the measured ordering temperature for 7 of 9 in our first test but only 1 of 11 in a second, where it gave 0.1 to 2 times the measured one, and it was far too high for a ferromagnetic iodide."}, "notes": ["These values belong to the calculated collinear order, which may well not be the real one, and another order would have others.", "The couplings are from the energies of collinear orders, with the relaxed crystal held. 19 runs were made, in cells of up to 48 atoms. The k-meshes have 16 to 36 points.", "The magnons are from linear spin-wave theory without anisotropy.", "The Curie–Weiss temperature is much rougher than an ordering temperature, and can have the wrong sign where couplings compete.", "A coupling's neighbours are the number of such pairs that an atom of its first site has, on average.", "With the same couplings, quantum spins S would have mean-field and Curie–Weiss temperatures (S + 1)/S times as large as these classical ones.", "With a U the couplings and magnons may still be too strong. Classical spins order too low, which can hide that in the temperature.", "The values leave out spin–orbit coupling.", "The remaining notes are on the crystal's structure and ground state.", "In our tests on oxides, the gap in r²SCAN with a U missed measured ones by 0.5 eV on average, and was about as often too wide as too narrow.", "With spin–orbit coupling a gap in r²SCAN+U is usually too narrow, so it needn't be nearer the real one than the gap without.", "r²SCAN+U can choose the wrong magnetic order, or give one to a crystal that really has none."], "caution": "Some of these results are doubtful; see the notes after them.", "values": {"neel_temperature_K": 14, "mean_field_temperature_K": 26, "curie_weiss_temperature_K": -33, "model_keeps_the_order": true, "magnon_bandwidth_meV": 3.8, "fastest_magnon_speed_km_per_s": 1.7, "slowest_magnon_speed_km_per_s": 0.34, "mean_spins_with_what_they_induce_μB": {"Fe": 4.0}, "chief_couplings": [{"pair": "Fe–Fe", "distance_Å": 3.7, "neighbours": 4, "spins": "opposed", "J_meV": -1.68}, {"pair": "Fe–Fe", "distance_Å": 6.28, "neighbours": 4, "spins": "opposed", "J_meV": -0.22}, {"pair": "Fe–Fe", "distance_Å": 6.92, "neighbours": 2, "spins": "parallel", "J_meV": -0.4}]}, "measured": ["Measured on FeWO4 (P2/c): Néel temperature 75 K (roughly, by magnetic measurements, on a single crystal).", "Measured on FeWO4 (wolframite, P2/c): Néel temperature 76 K."], "structure": {"cell": {"a": 4.708, "b": 5.71, "c": 10.152}, "sites": [["Fe", "4a", 0, 0, 0], ["W", "4c", 0, 0.3715, 0.25], ["O", "8d", 0.1918, 0.2965, 0.0958], ["O", "8d", 0.2429, 0.0701, 0.3215]], "relaxed_in": "r²SCAN+U (U = 2.5 eV on Fe and 3 eV on W)", "starting_structure": "a calculated one from the Alexandria database"}, "ground_state": {"method": "r²SCAN+U", "program": "dft", "energy_above_hull_meV_per_atom": 41, "magnetic_order": "antiferromagnetic"}, "notes_on_the_results": {"notes": ["They are fitted to E = −Σ J e·e over pairs of unit vectors, so a positive J favours parallel spins. There are 7 couplings, out to 6.9 Å, which take in those of longer bonds. Of the couplings, 4 are too small to tell from none, and taken as none. The fit has no separate term for one bond within that reach, at 6.92 Å, so its coupling is either missing or taken in by others. The fit misses the energies by 0.10 meV per spin, where those energies span 7.7 meV per spin. So large a misfit could hide weak couplings that matter, so the results are rough.", "All of one atom's couplings add up to: Fe +6.83 meV. In such a sum each counts as positive where it favours this order. In the model, parallel spins lie 7.6 meV per spin above this order, with the structure held.", "In the model this order is stable against every small turn, so no spiral, canting or other order lies lower.", "In one direction its order has next to no stiffness, since its layers or chains are hardly coupled or since couplings cancel, and a lone layer or chain of such spins never quite orders. So the Monte Carlo's figure is only an estimate: the temperature at which the order spreads across the finite sample that was simulated, or across one of its layers. Whether and where the real crystal orders would depend on its anisotropy and on quantum fluctuations, which are left out.", "The remaining notes are on the crystal's structure and ground state.", "The crystal lies 41 meV per atom above another structure of this formula, a measured one (COD 9008124) in space group P2/c."]}, "run_times": {"this_property": ["r²SCAN+U single point, 4 runs (24 atoms, 36 k-points, spin-polarised): 30 to 40 s each on 4 vCPUs (Intel Xeon), summing to 2.4 min.", "r²SCAN+U single point, 15 runs (48 atoms, 16 k-points, spin-polarised): 18 to 49 s each on 16 vCPUs, summing to 8.6 min.", "UppASD, classical Heisenberg Monte Carlo temperature scan with the model's ground state and spin waves (4 spins and 20 couplings per cell, supercells of some thousands of spins): 30 s on 16 vCPUs (AMD EPYC).", "Together these used 2.6 vCPU-hours."]}}